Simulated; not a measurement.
{"formula": "MgVO2", "space_group": "Fd-3m", "property": "band gap and magnetic moments under pressure", "method": {"name": "r²SCAN+U (U = 1 eV on V), from cells of slightly less and more volume with the shape and atoms relaxed, at 0 K", "program": "dft", "known_error": "In our tests of r²SCAN on nine mostly stiff crystals without moments, the gap's dE/d ln V was on average 1.0 eV from the measured one and its dE/dP 7 meV per GPa, though a soft crystal's error per GPa can be many times that, and those tests say nothing of a magnet's slopes."}, "notes": ["The remaining notes are on the crystal's structure and ground state.", "In our tests on oxides, the gap in r²SCAN with a U missed measured ones by 0.5 eV on average, and was about as often too wide as too narrow.", "r²SCAN+U can choose the wrong magnetic order, or give one to a crystal that really has none."], "caution": "The crystal's structure or ground state is in some doubt; see the notes after the results.", "structure": {"origin_choice": 2, "cell": {"a": 8.526}, "sites": [["Mg", "16c", 0, 0, 0], ["V", "16d", 0.5, 0.5, 0.5], ["O", "32e", 0.2459, 0.2459, 0.2459]], "relaxed_in": "r²SCAN+U (U = 1 eV on V)", "starting_structure": "a calculated one from the Open Quantum Materials Database"}, "values": {"gap_slope_with_pressure_meV_per_GPa": 33.0, "gap_slope_with_log_volume_eV": -5.8, "least_direct_gap_slope_with_log_volume_eV": -5.8, "log_moment_slope_with_log_volume": 0.25, "hydrostatic_bulk_modulus_GPa": 176}, "ground_state": {"method": "r²SCAN+U", "program": "dft", "energy_above_hull_meV_per_atom": 3, "band_gap_eV": 2.33, "magnetic_order": "antiferromagnetic"}, "notes_on_the_results": {"notes": ["With 2% less and more volume (steps of 0.02 in ln V), and the shape and atoms relaxed, in the same magnetic order, the pressure changes by +3.66 and −3.37 GPa, which is a bulk modulus of 176 GPa.", "The r²SCAN+U gap changes by +118 meV when squeezed and by −114 meV when stretched, so dE/d ln V is −5.80 eV and dE/dP is 33.0 meV per GPa.", "The least direct gap changes by +118 meV when squeezed and by −114 meV when stretched, so its dE/d ln V is −5.80 eV and its dE/dP is 33.0 meV per GPa.", "The integral of the spin density's size, which is 0.71 μB per atom, changes by −0.51% when squeezed and by +0.49% when stretched, so d ln m/d ln V is 0.25.", "The remaining notes are on the crystal's structure and ground state.", "The lowest calculated mixture of competing phases rests on the fitted energy of V, with which that metal's compounds are usually off by 0.1 eV for each of its atoms, and seldom by over 0.3. Alloys and other metal-rich compounds of V are left out in r²SCAN+U, and one of them might lower the mixture.", "In its magnetic order, a distortion shifts atoms by up to 0.03 Å, which is averaged out in the structure that is given."]}, "run_times": {"this_property": ["r²SCAN+U relaxation in a fixed cell, 5 runs (32 atoms, 108 k-points, spin-polarised): from 17 s (1 step) to 44 s (4 steps) on 16 vCPUs (AMD EPYC), summing to 2.6 min.", "r²SCAN+U single point with band energies, 3 runs (32 atoms, 108 k-points, bands at 15 k-points, spin-polarised): 21 to 23 s each on 16 vCPUs (AMD EPYC), summing to 66 s.", "Together these used 59 vCPU-minutes."]}}